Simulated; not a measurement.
{"formula": "Sc2HfCo5B2", "space_group": "P4/mbm", "property": "a calculation that gave no result", "of": {"calculation": "a calculation of field gradients", "settings": {"element": "B", "spin_orbit": false}}, "method": {"name": "a calculation of field gradients, for the crystal as relaxed in r²SCAN", "program": "dft"}, "notes": ["The remaining notes are on the crystal's structure and ground state.", "r²SCAN puts the magnetic metals Cr, Fe and Co too low in energy beside many of their compounds, so one that has been made can seem unstable, most of all where that element is among its competing phases.", "r²SCAN can give a metal moments that are too large, or that the real one lacks, and can choose the wrong order."], "structure": {"cell": {"a": 8.909, "c": 3.018}, "sites": [["Sc", "4g", 0.1749, 0.6749, 0], ["Hf", "2a", 0, 0, 0], ["Co", "2c", 0, 0.5, 0.5], ["Co", "8j", 0.0698, 0.2299, 0.5], ["B", "4g", 0.3822, 0.8822, 0]], "relaxed_in": "r²SCAN", "starting_structure": "a calculated one from the Alexandria database"}, "ground_state": {"method": "r²SCAN", "program": "dft", "energy_above_hull_meV_per_atom": 36, "magnetic_order": "ferrimagnetic", "kind_of_order_is_decided_in_this_method": false}, "notes_on_the_results": {"notes": ["The electrons settled in another state when they were calculated again."]}, "run_times": {"this_calculation": ["r²SCAN single point with electric field gradients, 3 runs (20 atoms, 750 k-points, spin-polarised): 3.5 to 4.5 min each on 16 vCPUs (AMD EPYC), summing to 12 min."]}}